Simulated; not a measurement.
{"formula": "Ag5In6", "space_group": "C2/m", "property": "Bader charges", "method": {"name": "r²SCAN, with Bader's analysis of the density", "program": "our DFT code", "known_error": "In our tests on over 100 crystals, our DFT code's and VASP's mean charges of an element differed by 0.01 e in the median, and by about 0.3 e at most, in perchlorates, where our DFT code's match a calculation with all the electrons."}, "notes": ["Sites are numbered by element in the order of the structure's list, and are given only where an element's atoms differ by 0.05 e or more.", "A Bader charge is not an oxidation state: in a salt it's usually smaller, and in an alloy it also counts how the atoms share the space.", "Our own script averages the atoms' charges, and gives any maximum of the density on a bond between two like atoms of a non-metal or metalloid to those atoms.", "Electrons between the atoms, as in an electride, count as an atom's unless the density has a maximum there."], "structure": {"cell": {"a": 9.098, "b": 10.698, "c": 5.12, "beta": 106.74}, "sites": [["Ag", "2a", 0, 0, 0], ["Ag", "4g", 0, 0.275, 0], ["Ag", "4h", 0, 0.1351, 0.5], ["In", "4i", 0.3021, 0, 0.8095], ["In", "8j", 0.2099, 0.3459, 0.6961]], "relaxed_in": "r²SCAN", "starting_structure": "a calculated one from the Alexandria database"}, "values": {"mean_charges_e": {"Ag": -0.24, "In": 0.2}, "charges_of_unlike_sites_e": {"Ag1": -0.16, "Ag2": -0.31, "Ag3": -0.22, "In1": 0.16, "In2": 0.23}, "mean_basin_volumes_Å3": {"Ag": 20.1, "In": 23.0}}, "ground_state": {"method": "r²SCAN", "program": "our DFT code", "energy_above_hull_meV_per_atom": 71, "magnetic_order": "none"}, "run_times": {"this_property": ["Our DFT code, r²SCAN single point with Bader charges (11 atoms, 420 k-points): 35 s on 16 vCPUs (Intel Xeon)."]}}